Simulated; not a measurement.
{"formula": "LaAg3Zn", "space_group": "I4mm", "property": "Bader charges", "method": {"name": "r²SCAN, with Bader's analysis of the density", "program": "our DFT code", "known_error": "In our tests on over 100 crystals, our DFT code's and VASP's mean charges of an element differed by 0.01 e in the median, and by about 0.3 e at most, in perchlorates, where our DFT code's match a calculation with all the electrons."}, "notes": ["Sites are numbered by element in the order of the structure's list, and are given only where an element's atoms differ by 0.05 e or more.", "A Bader charge is not an oxidation state: in a salt it's usually smaller, and in an alloy it also counts how the atoms share the space.", "Our own script averages the atoms' charges, and gives any maximum of the density on a bond between two like atoms of a non-metal or metalloid to those atoms.", "Electrons between the atoms, as in an electride, count as an atom's unless the density has a maximum there."], "structure": {"cell": {"a": 4.258, "c": 11.888}, "sites": [["La", "2a", 0, 0, 0], ["Ag", "2a", 0, 0, 0.3917], ["Ag", "4b", 0, 0.5, 0.2387], ["Zn", "2a", 0, 0, 0.6099]], "relaxed_in": "r²SCAN", "starting_structure": "a calculated one from the Alexandria database"}, "values": {"mean_charges_e": {"La": 1.53, "Ag": -0.46, "Zn": -0.15}, "charges_of_unlike_sites_e": {"Ag1": -0.63, "Ag2": -0.38}, "mean_basin_volumes_Å3": {"La": 24.0, "Ag": 22.2, "Zn": 17.1}}, "ground_state": {"method": "r²SCAN", "program": "our DFT code", "energy_above_hull_meV_per_atom": 59, "magnetic_order": "none"}, "notes_on_the_results": {"notes": ["The remaining notes are on the crystal's structure and ground state.", "The crystal's relaxation began in space group Imm2 with 5 atoms in the primitive cell, and ended within 0.03 Å of the higher symmetry of space group I4mm."]}, "run_times": {"this_property": ["Our DFT code, r²SCAN single point with Bader charges (5 atoms, 864 k-points): 23 s on 4 vCPUs (AMD EPYC)."]}}